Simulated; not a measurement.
{"formula": "LuCuO3", "space_group": "Pnma", "property": "electric field gradients and quadrupole couplings", "method": {"name": "r²SCAN", "program": "dft", "known_error": "In our tests on 74 crystals, 83 quadrupole couplings of various elements lay typically 10% from the measured ones, and within 25% four times in five, though small ones can be far off."}, "notes": ["The gradients are for atoms at rest. Vzz is the tensor's principal value of largest size. A coupling is the size of eQVzz/h, for the isotope's tabulated quadrupole moment Q (Stone, IAEA, INDC(NDS)-0833, 2021). A site's number counts its element's sites in the structure's order.", "Spin–orbit coupling is left out, which can move the gradients at and beside Lu. In our tests it moved some heavy elements' by next to nothing, and Bi's in Bi₂Se₃ by over half."], "caution": "Some of these results are doubtful; see the notes after them.", "structure": {"cell": {"a": 6.124, "b": 6.878, "c": 5.133}, "sites": [["Lu", "4c", 0.1036, 0.25, 0.4763], ["Cu", "4a", 0, 0, 0], ["O", "4c", 0.4499, 0.25, 0.6274], ["O", "8d", 0.1544, 0.5522, 0.7026]], "relaxed_in": "r²SCAN", "starting_structure": "a calculated one from the Open Quantum Materials Database"}, "values": {"sites": {"Lu": {"Vzz_1e21_V_per_m2": -12.5, "asymmetry": 0.81, "isotope": "175Lu", "quadrupole_coupling_size_MHz": 1054, "highest_NQR_line_MHz": 210}, "Cu": {"Vzz_1e21_V_per_m2": -14.5, "asymmetry": 0.03, "Vzz_axis": "at 86° to its shortest bond (to O)", "isotope": "63Cu", "quadrupole_coupling_size_MHz": 77.3, "highest_NQR_line_MHz": 38.6}, "O1": {"Vzz_1e21_V_per_m2": 10.7, "asymmetry": 0.79, "isotope": "17O", "quadrupole_coupling_size_MHz": 6.61, "highest_NQR_line_MHz": 1.81}, "O2": {"Vzz_1e21_V_per_m2": 11.7, "asymmetry": 0.23, "isotope": "17O", "quadrupole_coupling_size_MHz": 7.25, "highest_NQR_line_MHz": 2.15}}}, "ground_state": {"method": "r²SCAN", "program": "dft", "energy_above_hull_meV_per_atom": 47, "magnetic_order": "none"}, "notes_on_the_results": {"notes": ["Among the atoms of Cu, Vzz lies along 4 different directions.", "By Löwdin's projections, Cu's d orbitals hold 9.15 electrons, and dxy + dx²−y² − (dxz + dyz)/2 − dz² is −0.63, with z along the axis of Vzz. These counts move charge from anions to cations, so they compare only between sites with like neighbours, and to about 0.03 electron. A positive imbalance makes Vzz more positive, but uneven p orbitals, which aren't counted, often outweigh it.", "Where the asymmetry is near 1, Vzz's sign and axis say little.", "The remaining notes are on the crystal's structure and ground state.", "Learned potentials relaxed some other structures of this formula and put them higher, and DFT didn't calculate them, so one may still be lower.", "In r²SCAN, a gap as narrow as this crystal's is often half the real one, or less."]}, "run_times": {"this_property": ["r²SCAN single point with electric field gradients (20 atoms, 180 k-points): 29 s on 4 vCPUs (AMD EPYC).", "r²SCAN single point (20 atoms, 180 k-points): 37 s on 4 vCPUs (AMD EPYC).", "Together these used 4.4 vCPU-minutes."]}}